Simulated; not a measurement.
{"formula": "Sc3Rh", "space_group": "Pnma", "property": "plasma frequency and Fermi velocity", "method": {"name": "r²SCAN", "program": "The DFT code and BoltzTraP2 26.3.1", "known_error": "In our tests on 28 metals, its plasma frequencies missed the measured ones by 13% in the median and were mostly too high, most of all in the magnets Fe and FeSn, at 1.7 and 2.6 times the measured."}, "notes": ["BoltzTraP2 interpolated the bands from 295 irreducible k-points. The sums over the Fermi surface are at 300 K, without spin–orbit coupling. The plasma frequency is Drude's, unscreened. All electrons are taken to have one mean free path λ, which isn't calculated. Correlations that make electrons heavier are left out."], "values": {"plasma_frequency_eV": 1.79, "rms_fermi_velocity_1e5_m_per_s": 1.79, "resistivity_times_mean_free_path_1e-16_ohm_m2": 29.9, "lowest_plasma_frequency_eV": 1.67, "highest_plasma_frequency_eV": 2.0, "resistivity_times_mean_free_path_along_best_axis_1e-16_ohm_m2": 24.3, "resistivity_times_mean_free_path_along_worst_axis_1e-16_ohm_m2": 34.5}, "structure": {"cell": {"a": 6.642, "b": 8.48, "c": 6.061}, "sites": [["Sc", "4c", 0.0333, 0.25, 0.1043], ["Sc", "8d", 0.1806, 0.0563, 0.6817], ["Rh", "4c", 0.4024, 0.25, 0.9732]], "relaxed_in": "r²SCAN", "starting_structure": "a calculated one, made by putting other elements into a structure from the Materials Project or the Crystallography Open Database and relaxing it with the learned potential PET-OMat"}, "ground_state": {"method": "r²SCAN", "program": "dft", "energy_above_hull_meV_per_atom": 9, "magnetic_order": "none"}, "notes_on_the_results": {"notes": ["The plasma frequency is 2.00 eV along b, 1.69 along c and 1.67 along a, with a root mean square of 1.79. On their own k-mesh, these sums have 0.82 states per eV and atom at the Fermi level.", "The resistivity times λ is 24.3 × 10⁻¹⁶ Ω m² along b, 33.2 along c and 34.5 along a, with a harmonic mean of 29.9."]}, "run_times": {"this_property": ["r²SCAN single point with band energies, 5 runs (16 atoms, 144 k-points): from 13 s (bands at 54 k-points) to 32 s (bands at 320 k-points) on 16 vCPUs (AMD EPYC), summing to 2.0 min.", "BoltzTraP2, band interpolation and Boltzmann transport, 3 runs (16 atoms, 11 bands): from 3 s (54 irreducible k-points) to 4 s (123 irreducible k-points) on 4 vCPUs, summing to 10 s.", "Together these used 33 vCPU-minutes."]}}